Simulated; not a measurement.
{"formula": "YRuGa2", "space_group": "Pnma", "property": "relaxed structure and formation energy", "method": {"name": "r²SCAN", "program": "dft", "known_error": "On alloys and other crystals with few anions or none in our tests, it missed measured formation enthalpies by 0.05 eV per atom and volumes by 1.5% on average. Its competing phases and elements may have used any of our builds. Put on one zero, their energies agreed within 0.13 meV per atom in nine of ten, but about one magnetic run in fifty ended in another state."}, "notes": ["A learned potential took the relaxation's first steps, and DFT finished it. No distortion of lower symmetry was looked for, except any that an order of spins or orbitals brings, so the crystal may be unstable against one.", "The hull is built from a list of measured and predicted phases of these elements, in the same method. Most of those were relaxed by a learned potential and then loosely by DFT, which in a few left the potential's cell as it was.", "In our tests the cohesive energies of 22 transition metals missed by 0.4 eV per atom on average, and a compound carries its elements' errors in proportion.", "The states at the Fermi level are averaged over about 0.1 eV.", "The formation energy is relative to hcp Y (ferromagnetic in r²SCAN, unlike the real metal; the moments lower that metal by about 40 meV per Y atom), hcp Ru and α-Ga."], "structure": {"cell": {"a": 7.393, "b": 6.787, "c": 5.9}, "sites": [["Y", "4c", 0.0423, 0.25, 0.1076], ["Ru", "4c", 0.3624, 0.25, 0.8436], ["Ga", "8d", 0.1571, 0.0544, 0.5894]], "relaxed_in": "r²SCAN", "before_relaxation": {"source": "a calculated one from the Alexandria database", "space_group": "Pnma", "cell": {"a": 7.473, "b": 6.896, "c": 5.869}, "sites": [["Y", "4c", 0.0427, 0.25, 0.1063], ["Ru", "4c", 0.3662, 0.25, 0.8427], ["Ga", "8d", 0.1598, 0.0534, 0.5891]]}}, "values": {"formation_energy_eV_per_atom": -0.635, "energy_above_hull_meV_per_atom": 5, "cohesive_energy_eV_per_atom": 4.66, "band_gap_eV": 0.0, "states_at_fermi_level_per_eV_per_atom": 0.34, "unenhanced_sommerfeld_coefficient_mJ_per_K2_per_mol_of_atoms": 0.79, "density_g_per_cm3": 7.39, "volume_Å3_per_atom": 18.5, "magnetic_order": "none", "dimensions_of_bonding": 3, "is_polar": false, "nearest_neighbours_Å": {"Ru–Ga": 2.51, "Y–Ru": 2.83}, "neighbours": {"Y": "2 Ru at 2.83 and 2.98 Å, 10 Ga at 3.04 to 3.44 Å and 2 Y at 3.68 Å [1 more Ru at 3.50 Å]", "Ru": "6 Ga (2 at 2.51, 2 at 2.53 and 2 at 2.58 Å) and 2 Y at 2.83 and 2.98 Å", "Ga": "3 Ru (1 at 2.51, 1 at 2.53 and 1 at 2.58 Å), 2 Ga at 2.66 Å and 5 Y at 3.04 to 3.44 Å [2 more Ga at 3.34 Å]"}, "shortest_distances_of_other_pairs_Å": {"Ru–Ru": 3.86}, "lowest_mixture_of_other_formulas": [{"formula": "Y8Ru11Ga21", "space_group": "C222", "share_of_atoms": 0.625, "formation_energy_eV_per_atom": -0.613, "structure_is_by_analogy": true}, {"formula": "Y2RuGa3", "space_group": "P6_3/mmc", "share_of_atoms": 0.281, "formation_energy_eV_per_atom": -0.711, "structure_is_from": "Alexandria"}, {"formula": "YRuGa", "space_group": "Pnma", "share_of_atoms": 0.094, "formation_energy_eV_per_atom": -0.606, "structure_is_from": "OQMD"}], "energy_above_that_mixture_meV_per_atom": 5}, "notes_on_the_results": {"notes": ["Learned potentials relaxed some other structures of this formula and put them higher, and DFT didn't calculate them. The nearest is in space group Fm-3m, and is estimated to lie about 190 meV per atom higher.", "The relaxed crystal is itself among the listed phases, one from Alexandria.", "No lower state came from starting with parallel or opposed spins."]}, "run_times": {"relaxation_and_ground_state": ["The learned potential PET-MAD, first guess at the structure, which DFT may not use (16 atoms): 11 s on 4 vCPUs (AMD EPYC).", "r²SCAN single point, 4 runs (16 atoms): from 16 s (120 k-points, light settings) to 22 s (36 k-points, spin-polarised) on 4 vCPUs (AMD EPYC), summing to 72 s.", "r²SCAN single point, 9 runs: from 11 s (16 atoms, 120 k-points, spin-polarised, light settings) to 30 s (32 atoms, 60 k-points, spin-polarised, light settings) on 16 vCPUs (AMD EPYC), summing to 2.6 min.", "r²SCAN relaxation (16 atoms, 144 k-points, 7 steps): 20 s on 16 vCPUs (AMD EPYC).", "r²SCAN single point with band energies (16 atoms, 160 k-points, bands at 148 k-points): 22 s on 16 vCPUs (AMD EPYC).", "Together these used 59 vCPU-minutes."]}}